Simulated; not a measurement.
{"film": "amorphous In–Ga–Zn oxide (In:Ga:Zn = 1:2:1)", "defect": "one N in place of an O", "series": "N atoms in place of O in amorphous In–Ga–Zn oxide (In:Ga:Zn = 1:2:1), from site to site", "method": "Plane-wave PAW DFT in our DFT code, at the one k-point (¼, ¼, ¼) and at the film's own fixed lattice. r²SCAN found the structures, with the middle of a smooth cutoff at 330 eV in the searches and then at 540 eV. HSE06, DD-PBE0 and HISS are single points at those structures, at 510 eV. DD-PBE0 has 1/ε∞ = 0.287 of exact exchange, by the film's calculated ε∞, and HISS is a double range-separated hybrid. An even number of electrons was relaxed without spin, and then tested for a lower magnetic state in r²SCAN, but not in the hybrids. \"HSE06, relaxed\" is no single point, but has each structure converged again in HSE06. At each charge DFT relaxed starting structures about the site. Where a first round of those gave a form of the wanted sort, with an even number of electrons, a learned potential proposed more. The lowest form of that sort was taken, which needn't be the lowest in the cell. Where hops were searched, it then settled, step by step, into any lower minimum that it reaches with its charge kept, either over less than 0.2 eV or, if that minimum is no hop away, by a way no higher than its lowest hop. The film wasn't annealed about it. At −1 it's the ion N³⁻ at the chosen O's site, or within 2.5 Å of it. At 0 that N has one hole, and at +1 it's bonded to a neighbouring O, wherever the two then lie. A lone N with two holes, or one that is bonded to several O, wasn't searched. A single hole counts as trapped if two atoms have at least 0.45 of its spin in r²SCAN, by Hirshfeld's moments. r²SCAN tends to spread a hole, and to distort the film too little about it. It may find none where a hybrid would, and the hybrids' single points may bind one too weakly. That, or a missed form, would make the correlation energy U too low. A formation energy has the Fermi level at the same method's conduction edge, counts N from ½N₂ and O from ½O₂ at rest, and has Kumagai and Oba's correction for a charge's images. A level (q/q′) is the Fermi level at which those charges' lowest forms tie. Unless they say otherwise, levels are counted from the same method's conduction edge in the perfect cell, with its atoms at rest, so a positive one is in the band. The valence edge is that cell's highest filled level, and a level under it means that the holes would rather be in the band. Two charges' forms may lie at different places, and what is calculated from both then includes the energy of that move. The edges are from a 2×2×2 mesh through Γ. Electrons that spread over more than a quarter of the atoms are the band's, and give no value. Atoms' charges and spins, lengths and harmonic wavenumbers are r²SCAN's, the last with all but the defect's own atoms held. A free energy adds the ideal gases, those atoms' modes and an O₂'s spin states, less the chosen O's three modes for each O of the film that those atoms include or replace, and no other change in the film's vibrations or edges. To see whether the glass itself had relaxed, each of r²SCAN's forms was undone and relaxed, which can miss a gain. A form one hop away wasn't, and may include one. It's the end of a hop that was recorded, and others may end lower. In, Ga and Zn count as bonded to O, F or N within 2.65, 2.35 and 2.5 Å, and to Cl within 0.35 more. Two anions are bonded within 2.1 Å, or 2.3 with Cl. A metal's count of O leaves out an added O₂. Its bond to O is broken or made if it passes that length by 0.15 Å on both sides. Coordinates are in Å from the middle of the defect's anions, or from the O that has most of a lone hole, as are a form's distances to the chosen site and to other forms. The film's change leaves out any atom that is added or taken out, with its bonds.", "film's_making": "The film is modelled by 8 cubic, periodic and stoichiometric cells of 171 atoms, with no surface and no hydrogen of their own. A learned potential cooled each from a melt, at 10 K/ps from 1,900 to 700 K, at no pressure. r²SCAN relaxed the cells to zero pressure, though a cube keeps a shear stress of about 1 GPa, and aged them: it put a vacancy (neutral, and +2) or a proton at each O, or a hydride beside each metal atom, relaxed, undid that and relaxed again, and kept any form that was over 0.04 eV lower with no O–O or metal–metal bond. A wider search can still find lower ones. A sputtered or ALD film isn't made so, and its structure may differ.", "known_errors": "At 30 sites of ten such defects in three compositions, r²SCAN's search was repeated with up to twice the starts and other random shakes. Of their 55 forms, 51 kept their energy within 0.05 eV. The other four differed by 0.3 to 0.5 eV (20 to 35% of r²SCAN's mean gap), two each way, so a search can miss a lower form. In cells four times as large, relaxed again in r²SCAN at the lower cutoff and with no new search, 55 formation energies moved by 0.13 eV, and 39 levels by 0.12 (root mean squares; both about 9% of that gap). Those of charged added O, of two holes and of two trapped electrons moved by up to 0.5. At the same structures, 16 r²SCAN levels differed in VASP by 0.04 eV, and 47 formation energies by 0.08 (root mean squares; 3 and 6% of that gap). From each method's conduction edge, 27 two-electron levels of added O, and of N, F or Cl in an O's place, lay on average 0.60 eV higher in r²SCAN than in the RPA with G₀W₀'s edge, and 0.42 higher in HSE06 (20 and 14% of G₀W₀'s gap). DD-PBE0's and HISS's differed from the RPA's by 2 and 4% of it (root mean squares).", "lab_check": "No energy or level of this defect in an amorphous film was compared with a measurement, so those and their trends with composition are unchecked. In crystals, the enthalpies of making Zn₃N₂, GaN and InN from their metals' oxides and N₂, with O₂ given off, were compared with measured ones, at 298 K and with r²SCAN's harmonic modes. HSE06's were 8% too low (0.39 eV for each N; a root mean square), which misses our bar of 0.2 eV, DD-PBE0's 8%, r²SCAN's 6% and HISS's 3%. HSE06's changes between metals were off by 22% of the measured changes, within our bar of 50%. In crystalline ZnO, the (0/−1) level's depth under the conduction edge was compared with a measured optical threshold. HSE06's was 45% too shallow (0.95 eV), which misses our bar of 0.3 eV, r²SCAN's 72%, DD-PBE0's 30% and HISS's 27%, though a threshold can overstate a level's depth. There HSE06 puts most of the neutral form's hole on N, as is observed. The level's change between oxides is unchecked. HSE06's gap of amorphous InGaZnO₄ is 21% under measured ones, and DD-PBE0's and HISS's are 8 to 9% over.", "cell": {"atoms": "In18 Ga36 Zn18 O99", "side_Å": 13.03, "film's_density_g/cm³": 5.66}, "site": "cell 5, site 163 (InGaZn2), an O that was chosen at random, apart from its cell's others", "that_O_in_the_perfect_film": {"its_metals_(and_how_many_O_each_has)": "Ga at 1.88 Å (4 O), Zn at 2.03 Å (4 O), Zn at 2.12 Å (4 O), In at 2.32 Å (5 O)", "Bader_charge_e": -1.31, "electron's_potential_energy_over_the_mean_at_O_eV": -0.35, "atoms_within_3.5_Å_of_it_xyz": "O 0.00 0.00 0.00; Ga -1.83 -0.43 -0.09; Zn 0.41 1.89 0.63; Zn 1.32 -1.53 0.64; In 1.38 0.21 -1.85; O 1.61 2.11 -0.93; O -1.85 -2.22 0.26; O 2.06 -1.64 -1.21; O -2.27 0.15 -1.86; O -2.85 0.36 1.28; O 3.18 0.20 0.57; O 0.98 1.73 2.61; O 1.82 -1.08 2.52; Zn 0.32 0.03 3.34; O 0.17 -0.52 -3.39"}, "cell's_gap_eV": {"r²SCAN": 1.58, "HSE06": 2.73, "DD-PBE0": 3.8, "HISS": 3.62, "HSE06, relaxed": 2.77}, "calculated_static_permittivity_in_the_correction": 12.2, "charges": [{"charge": "+1", "starting_structures": "33", "it_is": "N bonded to an O", "bonds": ["O–N at 1.513 Å"], "its_anions": [{"atom": "O", "its_metals_(and_how_many_O_each_has)": "In at 2.08 Å (4 O), Ga at 2.34 Å (5 O)", "Bader_charge_e": -0.88}, {"atom": "N", "its_metals_(and_how_many_O_each_has)": "Ga at 1.93 Å (3 O), Zn at 1.98 Å (3 O), Zn at 1.99 Å (3 O)", "Bader_charge_e": -0.9}], "from_the_chosen_site_Å": 0.98, "film's_change": {"furthest_move": "O by 1.94 Å", "move_over_0.5_Å": "6 O, 1 In, 1 Zn and 1 Ga", "bonds_broken": "1 Ga–O and 3 Zn–O", "bonds_made": "2 Ga–O and 1 Zn–O"}, "atoms_within_3.5_Å_xyz": "O 0.13 0.24 -0.70; N -0.13 -0.24 0.71; Zn 0.42 1.50 1.48; Ga -1.93 -0.95 0.69; Zn 1.25 -1.55 1.30; In 1.56 -0.83 -1.78; O -2.43 -0.60 -1.14; Ga -1.25 -0.06 -2.56; O 2.02 -2.29 -0.44; O 0.13 -1.18 -3.17; O 3.07 -0.54 1.34; O -0.82 1.81 -2.78; O 2.10 2.51 1.01", "its_own_atoms'_wavenumbers_cm⁻¹": [812, 646, 525, 460, 287, 255], "highest_filled_Kohn–Sham_level,_where_it's_over_the_valence_edge_and_lies_at_the_defect,_from_the_conduction_edge_eV": {"r²SCAN": -1.3, "HSE06": -2.35, "DD-PBE0": -3.4, "HISS": -3.23, "HSE06, relaxed": -2.27}, "formation_energy_eV": {"r²SCAN": 5.87, "HSE06": 5.98, "DD-PBE0": 6.48, "HISS": 6.59, "HSE06, relaxed": 6.0}, "of_which_the_images'_correction_in_r²SCAN_eV": 0.08, "to_add_for_a_free_energy_eV": {"against": "1 bar of N₂ and 0.2 bar of O₂"}}, {"charge": "0", "starting_structures": "7, of which 1 shared their charge with a band, or had no bond to hold it", "its_anions": [{"atom": "N", "its_metals_(and_how_many_O_each_has)": "Ga at 1.91 Å (3 O), Zn at 1.97 Å (3 O), Zn at 2.00 Å (4 O)", "Bader_charge_e": -1.18, "spin": 0.75}], "atoms_with_at_least_0.1_of_the_hole's_spin": [{"atom": "N", "its_metals_(and_how_many_O_each_has)": "Ga at 1.91 Å (3 O), Zn at 1.97 Å (3 O), Zn at 2.00 Å (4 O)", "Bader_charge_e": -1.18, "spin": 0.75, "is_the_defect's_own_atom": true}], "from_the_chosen_site_Å": 0.24, "film's_change": {"furthest_move": "In by 0.61 Å", "move_over_0.5_Å": "1 In", "bonds_broken": "1 In–O", "bonds_made": "1 In–O and 1 Ga–O"}, "atoms_within_3.5_Å_xyz": "N 0.00 0.00 0.00; Ga -1.82 -0.49 -0.31; Zn 0.43 1.90 0.32; Zn 1.36 -1.41 0.39; In 1.64 0.15 -2.30; O 1.69 1.98 -1.28; O -1.83 -2.28 0.00; O -2.22 0.07 -2.11; O -2.87 0.27 1.07; O 2.16 -1.66 -1.47; Zn 0.40 -0.04 3.11; O 1.05 1.69 2.46; O 1.93 -1.10 2.31; O 3.28 0.14 0.33; Zn -1.03 -2.76 1.71; O -0.83 3.12 1.15; O -1.10 -1.37 3.00", "formation_energy_eV": {"r²SCAN": 4.74, "HSE06": 4.81, "DD-PBE0": 4.81, "HISS": 4.86, "HSE06, relaxed": 4.81}}, {"charge": "−1", "starting_structures": "25", "it_is": "a nitride ion", "its_anions": [{"atom": "N", "its_metals_(and_how_many_O_each_has)": "Ga at 1.87 Å (3 O), Zn at 1.94 Å (3 O), Zn at 1.99 Å (3 O), In at 2.20 Å (4 O)", "Bader_charge_e": -1.56}], "from_the_chosen_site_Å": 0.11, "film's_change": {"furthest_move": "In by 0.65 Å", "move_over_0.5_Å": "1 In", "bonds_broken": "1 In–O", "bonds_made": "1 In–O and 1 Ga–O"}, "atoms_within_3.5_Å_xyz": "N 0.00 0.00 0.00; Ga -1.80 -0.49 -0.07; Zn 0.26 1.83 0.60; Zn 1.23 -1.41 0.69; In 1.29 0.16 -1.78; O 1.64 2.16 -0.88; O 2.09 -1.70 -1.17; O -1.91 -2.29 0.30; O -2.36 -0.01 -1.88; O -2.90 0.25 1.33; O 3.20 0.15 0.65; O 1.85 -1.13 2.61; O 1.00 1.67 2.80; Zn 0.34 -0.07 3.43; O 0.17 -0.59 -3.42", "its_own_atoms'_wavenumbers_cm⁻¹": [706, 575, 428], "highest_filled_Kohn–Sham_level,_where_it's_over_the_valence_edge_and_lies_at_the_defect,_from_the_conduction_edge_eV": {"HSE06": -2.43, "DD-PBE0": -3.45, "HISS": -3.22, "HSE06, relaxed": -2.49}, "formation_energy_eV": {"r²SCAN": 3.43, "HSE06": 3.17, "DD-PBE0": 2.74, "HISS": 2.94, "HSE06, relaxed": 3.14}, "of_which_the_images'_correction_in_r²SCAN_eV": 0.11, "to_add_for_a_free_energy_eV": {"against": "1 bar of N₂ and 0.2 bar of O₂", "100 °C": -0.04}}], "between_the_charges'_forms_in_r²SCAN_Å": {"+1 and 0": 1.1, "+1 and −1": 0.9, "0 and −1": 0.3}, "levels_from_the_conduction_edge_eV": {"(+1/−1)": {"r²SCAN": -1.22, "HSE06": -1.41, "DD-PBE0": -1.87, "HISS": -1.82, "HSE06, relaxed": -1.43}, "(+1/0)": {"r²SCAN": -1.13, "HSE06": -1.17, "DD-PBE0": -1.66, "HISS": -1.72, "HSE06, relaxed": -1.19}, "(0/−1)": {"r²SCAN": -1.31, "HSE06": -1.65, "DD-PBE0": -2.07, "HISS": -1.93, "HSE06, relaxed": -1.67}}, "those_levels_over_the_valence_edge_eV": {"(+1/−1)": {"r²SCAN": 0.35, "HSE06": 1.33, "DD-PBE0": 1.93, "HISS": 1.8, "HSE06, relaxed": 1.34}, "(+1/0)": {"r²SCAN": 0.44, "HSE06": 1.56, "DD-PBE0": 2.14, "HISS": 1.9, "HSE06, relaxed": 1.57}, "(0/−1)": {"r²SCAN": 0.26, "HSE06": 1.09, "DD-PBE0": 1.73, "HISS": 1.7, "HSE06, relaxed": 1.1}}, "correlation_energy_U,_the_second_electron's_level_less_the_first's_eV": {"r²SCAN": -0.18, "HSE06": -0.48, "DD-PBE0": -0.41, "HISS": -0.2, "HSE06, relaxed": -0.48}, "stablest_of_these_charges_at_the_conduction_edge,_before_any_hop": {"r²SCAN": "−1", "HSE06": "−1", "DD-PBE0": "−1", "HISS": "−1", "HSE06, relaxed": "−1"}, "those_methods_agree_on_it": true, "note_on_the_runs": "A run of rough relaxations has up to four, with the time of all and the steps of the longest.", "run_times": ["rough r²SCAN relaxations of a search, in our DFT code, 32 runs (171 atoms): 124 to 1,160 s each on 4 vCPUs (AMD EPYC, Intel Xeon).", "relaxations with a learned potential, and not DFT, 2 runs (171 atoms): 6 to 8 s each on one shared H100.", "r²SCAN relaxation and single point, in our DFT code, 6 runs (171 atoms): 200 to 902 s each on 8 vCPUs (AMD EPYC, Intel Xeon).", "single points in HSE06, DD-PBE0, HISS, with the search for lower states, in our DFT code, 3 runs (171 atoms): 48 to 117 s each on one H100.", "HSE06 relaxation and single point, in our DFT code, 3 runs (171 atoms): 27 to 57 s each on one H100.", "r²SCAN force constants by finite differences, in our DFT code, 3 runs (171 atoms): 407 to 774 s each on 8 vCPUs (Intel Xeon).", "the molecule N₂ in each method, with its modes, in our DFT code (2 atoms): 206 s on 8 vCPUs (AMD EPYC).", "the molecule O₂ in each method, in our DFT code (2 atoms): 88 s on one H200.", "rough r²SCAN relaxations of a search, in our DFT code (171 atoms): 49 s on 8 vCPUs (AMD EPYC).", "single points in HSE06, DD-PBE0, HISS, with the search for lower states, in our DFT code (171 atoms): 51 s on one H200.", "HSE06 relaxation and single point, in our DFT code (171 atoms): 23 s on one H200.", "single points in r²SCAN, HSE06, DD-PBE0, HISS, with the search for lower states, in our DFT code (171 atoms): 123 s on one H200.", "single points in HSE06, with the search for lower states, in our DFT code (171 atoms): 34 s on one H200."]}